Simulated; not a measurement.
{"formula": "ZnMn4O8", "space_group": "R-3m", "property": "refractive index and optical absorption", "method": {"name": "r²SCAN+U by independent particles, moved to HSE06's gap, without excitons, local fields, phonons or spin–orbit coupling", "program": "dft", "known_error": "We have no test on magnets, and in our tests on 54 other crystals with direct gaps over 1.2 eV, it missed the refractive index measured below the gap by 3% on average."}, "notes": ["HSE06 can hold up moments and open a false gap in a compound that is really a metal, as many with one d electron or a mixed valence are.", "The onsets share the error of HSE06's gap. In our tests on 44 magnetic insulators of 3d metals, HSE06 missed the measured gap, mostly an edge of absorption, by 0.7 eV on average, and was usually too wide.", "The remaining notes are on the crystal's structure and ground state.", "In our tests on oxides, the gap in r²SCAN with a U missed measured ones by 0.5 eV on average, and was about as often too wide as too narrow.", "r²SCAN+U can choose the wrong magnetic order, or give one to a crystal that really has none."], "caution": "Some of these results are doubtful; see the notes after them.", "values": {"refractive_index_at_long_wavelengths": 2.38, "electronic_permittivity": 5.65, "refractive_index_at_589_nm": 2.65, "refractive_index_at_589_nm_by_polarisation": {"across c": 2.87, "along c": 2.14}, "birefringence_at_long_wavelengths": 0.352, "birefringence_at_589_nm": 0.729, "abbe_number": null, "onset_of_direct_absorption_at_1_per_μm_eV": 1.77, "onset_above_band_gap_eV": 0.48, "onset_of_direct_absorption_at_10_per_μm_eV": 2.28, "direct_absorption_at_589_nm_per_μm": 2.8, "efficiency_of_an_ideal_solar_cell_0.5_μm_thick_by_direct_absorption_percent": 19.2}, "structure": {"cell": {"a": 5.863, "c": 14.855}, "sites": [["Zn", "3a", 0, 0, 0], ["Mn", "3b", 0, 0, 0.5], ["Mn", "9d", 0.5, 0, 0.5], ["O", "6c", 0, 0, 0.2316], ["O", "18h", 0.1503, 0.8497, 0.098]], "relaxed_in": "r²SCAN+U (U = 1.7 eV on Mn)", "starting_structure": "a calculated one from the Alexandria database"}, "ground_state": {"method": "r²SCAN+U", "program": "dft", "energy_above_hull_meV_per_atom": 102, "magnetic_order": "antiferromagnetic", "kind_of_order_is_decided_in_this_method": false}, "notes_on_the_results": {"notes": ["Every transition is moved up by 1.00 eV, which makes the least direct gap 1.30 eV, as in HSE06. That is also its band gap, to within 0.02 eV.", "The transition across r²SCAN+U's least direct gap is forbidden or nearly so: its Kane energy 2|p|²/m is under 0.01 eV. No transition at that point up to 3.0 eV higher has a mean Kane energy of 1 eV.", "Direct absorption that is under 1 per μm, but can still matter in a thick piece, begins at the least direct gap of 1.30 eV.", "The polarisations' onsets lie close together: their spread, from where one reaches 1 per μm to where all do, is 0.02 eV.", "Up to 8 eV, the mean ε₂, smoothed by 0.1 eV, has peaks of 2.2 at 2.4 eV, 5.0 at 3.9 eV, 7.3 at 4.9 eV and 6.4 at 6.1 eV.", "Light of 589 nm lies above the direct gap, so the index there is the real part of a complex one, which we haven't tested and which can change fast with the wavelength. The mean index doesn't rise from 656 nm to 486, where it is 2.61 and 2.51, so it has no Abbe number.", "Sunlight (AM1.5G) offers 36.1 mA/cm² above the band gap of 1.29 eV, of which a film 500 nm thick on a mirror, with no reflection at its front, absorbs 21.3. With only the radiative loss of a perfect absorber with that gap, a film's efficiency would be 19.2%. That is as uncertain as the absorption near the edge.", "The shift exceeds the gap that it corrects, so the strength of the absorption near the edge is uncertain. Where that absorption is strong, the index is uncertain too, even at long wavelengths. In a magnet one shift for all transitions is crude, and those within an ion's own shell, which colour many such crystals, are missing.", "The remaining notes are on the crystal's structure and ground state.", "Learned potentials relaxed some other structures of this formula and put them higher, and DFT didn't calculate them, so one may still be lower.", "The magnetic order is undecided, since the lowest states are too close to rank with confidence.", "The gap depends on the order: in r²SCAN+U and on the same k-points, another state, with a net moment of 4.0 μB per formula unit, has no gap."]}, "run_times": {"this_property": ["HSE06 single point with band energies (26 atoms, 36 k-points, bands at 4 k-points, spin-polarised): 52 s on 16 vCPUs (AMD EPYC).", "r²SCAN+U single point with independent-particle optics (26 atoms, 392 k-points, 229 bands, k·p interpolation between the k-points, spin-polarised): 1.8 min on 16 vCPUs (AMD EPYC).", "r²SCAN+U single point with independent-particle optics (26 atoms, 392 k-points, 1 k-point for the optics, 70 empty bands, spin-polarised): 70 s on 16 vCPUs (AMD EPYC).", "Together these used 61 vCPU-minutes."]}}